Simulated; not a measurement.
{"material": "NbGa₃ on InAs(001)", "family": "metallic compounds on III–V and II–VI semiconductors", "design": {"semiconductor": "InAs", "face": "(001)", "contact": "NbGa3"}, "name": "NbGa₃ on InAs(001)", "semiconductor": "InAs", "semiconductor_face": "(001)", "contact": "NbGa3", "contact_structure": "relaxed from COD 8107412", "contact_space_group": "I4/mmm", "spin": "none, so any magnetic order is left out", "terminating_element": null, "segregated_element": null, "method": "Periodic cells of alternating semiconductor and contact, each with two interfaces and its own orientation of the contact, which takes the strain. The learned potential PET-MAD chose each cell's endings and arrangement. Our DFT code then relaxed all but the semiconductor's middle in r²SCAN (PAW, 480 eV). A barrier joins r²SCAN's Fermi level to the bulk's HSE06 band edges through the electrostatic potential in that middle, with spin–orbit coupling in the valence edge. It and the interface energy are means of the cell's two interfaces. The interface energy is against the bulk semiconductor and the strained contact, whose strain energy is the learned potential's, at the chemical potentials given, which are in the middle of any range that is left free, and against the pure element for any added atoms. That with no reservoir has each cell at the potentials that favour it least, of those that the two crystals allow. A relaxation has settled once its forces are under 0.12 eV/Å and the next step promises under 0.03 eV, or once they are under 0.35 eV/Å and two steps have gained under 0.03 eV.", "check_against_measurements": {"summary": "This method failed its comparison with measurements on such contacts. Against 47 published barriers of cleanly laid contacts on III–V crystals, nearly all pure metals and two on an antimony-covered face, it was 0.30 eV off (root mean square), and 0.19 eV too low on average. The difference between two contacts on one crystal was 0.22 eV off, which is worse than the 0.17 eV of predicting none, though the difference between two semiconductors under one metal did beat that. These compounds, the ordered alloys and interface energies are unchecked. So these values are this method's, and aren't known to be a real contact's.", "properties": {}}, "notes": ["with one cell, the barrier is that of the arrangement found, and another search could give a different one", "arsenic's chemical potential is against its layers as r²SCAN relaxed them, which lie much further apart than in grey arsenic", "every interface is clean and at 0 K; the search lets the outer 3 to 4 Å of each crystal mix, which for a reactive metal can take up most or all of the contact, as that may be only 11 Å thick", "the search is short and can miss the lowest arrangement, and the barriers have no image lowering or band bending", "the k-mesh is shifted to leave out the zone's centre, so states at a band's very edge aren't sampled; a negative barrier means that the Fermi level lies in the band, and its size is rough", "VASP supplied the band edges' small steps from the k-mesh to the true extrema, and the spin–orbit shift"], "caution": "Some of these results are doubtful; see the notes after them.", "electron_barrier_eV": -0.38, "hole_barrier_eV": 0.63, "hse06_band_gap_eV": 0.25, "interface_energy_J_per_m2": 1.38, "interface_energy_with_no_reservoir_J_per_m2": 1.88, "values_are": "means over the cells", "cells_without_a_result": 0, "barrier_standard_error_eV": 0.14, "barrier_standard_error_is": "from the 0.14 eV by which such a contact's cells usually scatter", "chemical_potentials_against_the_elements_eV": {"In": -0.39, "As": -0.39, "Nb": -0.69, "Ga": -0.23}, "cells": [{"contact_face": "(001)", "contact_strains_percent": [1.9, 1.9], "area_angstrom2": 74.6, "formula": "As34Ga55In28Nb15", "electron_barrier_eV": -0.38, "hole_barrier_eV": 0.63, "interface_energy_J_per_m2": 1.38, "k_mesh": [4, 4, 1], "largest_force_eV_per_angstrom": 0.087, "relaxation_settled": true, "thickest_mixed_layer_angstrom": 0.0, "contact_atoms": 70, "contact_atoms_over_3.6_angstrom_from_the_semiconductors": 50, "structure_from_the_learned_potential": {"lattice_angstrom": [[8.638, 0.0, 0.0], [0.0, 8.638, 0.0], [1.271, 3.915, 38.698]], "species": ["Ga", "Ga", "Ga", "Ga", "Ga", "Nb", "Nb", "Nb", "Nb", "Nb", "Ga", "Ga", "Ga", "Ga", "Ga", "Ga", "Ga", "Ga", "Ga", "Ga", "As", "As", "As", "As", "As", "In", "In", "In", "In", "As", "As", "As", "As", "In", "In", "In", "In", "As", "As", "As", "As", "In", "In", "In", "In", "As", "As", "As", "As", "In", "In", "In", "In", "As", "As", "As", "As", "In", "In", "In", "In", "As", "As", "As", "As", "In", "In", "In", "In", "As", "As", "As", "As", "In", "In", "In", "In", "As", "As", "As", "As", "As", "Ga", "Ga", "Ga", "Ga", "Ga", "Ga", "Ga", "Ga", "Ga", "Ga", "Nb", "Nb", "Nb", "Nb", "Nb", "Ga", "Ga", "Ga", "Ga", "Ga", "Ga", "Ga", "Ga", "Ga", "Ga", "Ga", "Ga", "Ga", "Ga", "Ga", "Nb", "Nb", "Nb", "Nb", "Nb", "Ga", "Ga", "Ga", "Ga", "Ga", "Ga", "Ga", "Ga", "Ga", "Ga", "Ga", "Ga", "Ga", "Ga", "Ga"], "cartesian_positions_angstrom": [[2.175, 8.618, -14.454], [7.358, 6.909, -14.446], [5.627, 1.688, -14.445], [0.442, 3.462, -14.423], [3.902, 5.137, -14.422], [6.491, 4.3, -14.264], [3.018, 2.546, -14.246], [1.328, 6.055, -14.244], [4.733, 7.728, -14.251], [8.256, 0.87, -14.25], [2.169, 4.296, -12.25], [6.495, 8.62, -12.255], [3.938, 0.852, -12.251], [0.409, 7.741, -12.248], [8.209, 5.196, -12.23], [4.778, 3.406, -12.23], [5.616, 6.024, -12.224], [7.367, 2.569, -12.226], [3.005, 6.936, -12.149], [1.349, 1.671, -12.15], [3.906, 5.101, -10.591], [0.424, 3.496, -10.589], [5.625, 1.596, -10.519], [7.35, 7.0, -10.516], [2.16, 8.62, -10.341], [0.066, 8.421, -8.461], [4.248, 0.201, -8.46], [7.9, 4.156, -8.231], [5.064, 4.465, -8.235], [4.344, 6.641, -6.927], [4.283, 2.306, -6.886], [0.035, 6.318, -6.883], [-0.021, 1.98, -6.922], [6.478, 2.16, -5.344], [6.478, 6.478, -5.344], [2.16, 2.16, -5.344], [2.16, 6.478, -5.344], [6.478, 4.319, -3.818], [6.478, 0.0, -3.818], [2.16, 4.319, -3.818], [2.16, 0.0, -3.818], [0.0, 0.0, -2.29], [0.0, 4.319, -2.29], [4.319, 0.0, -2.29], [4.319, 4.319, -2.29], [0.0, 2.16, -0.764], [0.0, 6.478, -0.764], [4.319, 2.16, -0.764], [4.319, 6.478, -0.764], [2.16, 6.478, 0.764], [2.16, 2.16, 0.764], [6.478, 6.478, 0.764], [6.478, 2.16, 0.764], [2.16, 0.0, 2.29], [2.16, 4.319, 2.29], [6.478, 0.0, 2.29], [6.478, 4.319, 2.29], [4.319, 4.319, 3.818], [4.319, 0.0, 3.818], [0.0, 4.319, 3.818], [0.0, 0.0, 3.818], [4.319, 6.478, 5.344], [4.319, 2.16, 5.344], [0.0, 6.478, 5.344], [0.0, 2.16, 5.344], [6.473, 2.052, 6.859], [6.514, 6.388, 6.853], [2.164, 2.278, 6.859], [2.123, 6.579, 6.85], [2.33, 0.122, 8.389], [6.299, 4.204, 8.392], [1.962, 4.434, 8.438], [6.676, 8.536, 8.439], [4.467, 7.906, 9.733], [4.165, 5.078, 9.735], [8.401, 4.249, 9.965], [0.232, 0.093, 9.966], [8.63, 2.169, 11.843], [1.612, 7.346, 12.018], [7.007, 5.621, 12.02], [3.502, 3.909, 12.084], [5.116, 0.427, 12.086], [1.68, 2.995, 13.65], [6.945, 1.343, 13.651], [5.205, 4.768, 13.729], [3.418, 8.208, 13.73], [6.04, 7.368, 13.729], [2.587, 5.61, 13.731], [8.631, 6.489, 13.756], [4.313, 2.171, 13.752], [0.868, 0.404, 13.756], [7.758, 3.938, 13.76], [2.558, 1.327, 15.746], [6.068, 3.014, 15.747], [7.742, 8.252, 15.751], [0.886, 4.729, 15.751], [4.313, 6.491, 15.763], [3.476, 3.899, 15.929], [5.149, 0.44, 15.929], [6.923, 5.623, 15.95], [1.703, 7.355, 15.952], [8.632, 2.171, 15.964], [1.729, 3.035, 17.961], [6.891, 1.301, 17.96], [3.439, 8.217, 17.952], [8.628, 6.488, 17.953], [5.18, 4.757, 17.953], [7.769, 3.892, 17.964], [4.31, 2.168, 17.95], [0.849, 0.444, 17.965], [6.03, 7.356, 17.955], [2.588, 5.618, 17.955], [1.718, 7.358, 20.098], [6.905, 5.625, 20.099], [3.452, 3.898, 20.099], [8.629, 2.173, 20.101], [5.168, 0.439, 20.099], [0.86, 4.764, 20.106], [6.04, 3.03, 20.106], [2.584, 1.307, 20.106], [7.764, 8.216, 20.108], [4.312, 6.488, 20.104], [2.578, 5.632, 22.237], [7.764, 3.895, 22.244], [4.31, 2.157, 22.237], [0.854, 0.446, 22.245], [6.032, 7.343, 22.245], [8.632, 6.492, 22.243], [5.17, 4.754, 22.233], [1.721, 3.036, 22.234], [6.894, 1.297, 22.242], [3.443, 8.213, 22.248]]}, "structure_relaxed_in_r2scan": {"lattice_angstrom": [[8.638, 0.0, 0.0], [0.0, 8.638, 0.0], [1.263, 3.915, 38.871]], "species": ["Ga", "Ga", "Ga", "Ga", "Ga", "Nb", "Nb", "Nb", "Nb", "Nb", "Ga", "Ga", "Ga", "Ga", "Ga", "Ga", "Ga", "Ga", "Ga", "Ga", "As", "As", "As", "As", "As", "In", "In", "In", "In", "As", "As", "As", "As", "In", "In", "In", "In", "As", "As", "As", "As", "In", "In", "In", "In", "As", "As", "As", "As", "In", "In", "In", "In", "As", "As", "As", "As", "In", "In", "In", "In", "As", "As", "As", "As", "In", "In", "In", "In", "As", "As", "As", "As", "In", "In", "In", "In", "As", "As", "As", "As", "As", "Ga", "Ga", "Ga", "Ga", "Ga", "Ga", "Ga", "Ga", "Ga", "Ga", "Nb", "Nb", "Nb", "Nb", "Nb", "Ga", "Ga", "Ga", "Ga", "Ga", "Ga", "Ga", "Ga", "Ga", "Ga", "Ga", "Ga", "Ga", "Ga", "Ga", "Nb", "Nb", "Nb", "Nb", "Nb", "Ga", "Ga", "Ga", "Ga", "Ga", "Ga", "Ga", "Ga", "Ga", "Ga", "Ga", "Ga", "Ga", "Ga", "Ga"], "cartesian_positions_angstrom": [[2.179, 8.622, -14.483], [7.373, 6.907, -14.485], [5.623, 1.7, -14.483], [0.446, 3.456, -14.45], [3.912, 5.151, -14.446], [6.498, 4.306, -14.401], [3.022, 2.562, -14.314], [1.338, 6.045, -14.315], [4.765, 7.741, -14.362], [8.234, 0.866, -14.355], [2.174, 4.302, -12.252], [6.497, 8.622, -12.268], [3.926, 0.849, -12.252], [0.425, 7.753, -12.249], [8.196, 5.196, -12.274], [4.798, 3.41, -12.275], [5.643, 6.026, -12.294], [7.344, 2.579, -12.293], [3.035, 6.934, -12.221], [1.322, 1.68, -12.218], [3.932, 5.122, -10.614], [0.404, 3.483, -10.61], [5.642, 1.626, -10.541], [7.332, 6.966, -10.547], [2.16, 8.625, -10.466], [-0.021, 8.587, -8.55], [4.358, 0.036, -8.549], [7.899, 4.268, -8.195], [5.059, 4.356, -8.194], [4.324, 6.545, -6.882], [4.293, 2.168, -6.891], [0.025, 6.457, -6.89], [-0.007, 2.081, -6.881], [6.478, 2.16, -5.344], [6.478, 6.478, -5.344], [2.16, 2.16, -5.344], [2.16, 6.478, -5.344], [6.478, 4.319, -3.818], [6.478, 0.0, -3.818], [2.16, 4.319, -3.818], [2.16, 0.0, -3.818], [0.0, 0.0, -2.29], [0.0, 4.319, -2.29], [4.319, 0.0, -2.29], [4.319, 4.319, -2.29], [0.0, 2.16, -0.764], [0.0, 6.478, -0.764], [4.319, 2.16, -0.764], [4.319, 6.478, -0.764], [2.16, 6.478, 0.764], [2.16, 2.16, 0.764], [6.478, 6.478, 0.764], [6.478, 2.16, 0.764], [2.16, 0.0, 2.29], [2.16, 4.319, 2.29], [6.478, 0.0, 2.29], [6.478, 4.319, 2.29], [4.319, 4.319, 3.818], [4.319, 0.0, 3.818], [0.0, 4.319, 3.818], [0.0, 0.0, 3.818], [4.319, 6.478, 5.344], [4.319, 2.16, 5.344], [0.0, 6.478, 5.344], [0.0, 2.16, 5.344], [6.468, 2.092, 6.87], [6.51, 6.398, 6.862], [2.171, 2.219, 6.864], [2.129, 6.541, 6.86], [2.22, 0.076, 8.4], [6.44, 4.23, 8.41], [2.058, 4.377, 8.388], [6.591, 8.564, 8.392], [4.388, 7.884, 9.7], [4.263, 5.058, 9.69], [8.573, 4.347, 10.053], [0.092, 0.02, 10.031], [8.628, 2.151, 11.94], [1.639, 7.317, 12.014], [6.98, 5.635, 12.016], [3.486, 3.919, 12.085], [5.128, 0.408, 12.083], [1.676, 3.026, 13.693], [6.934, 1.321, 13.689], [5.196, 4.788, 13.742], [3.41, 8.195, 13.74], [6.029, 7.341, 13.759], [2.58, 5.631, 13.762], [8.62, 6.491, 13.742], [4.307, 2.169, 13.729], [0.855, 0.414, 13.724], [7.759, 3.924, 13.734], [2.564, 1.33, 15.78], [6.045, 3.013, 15.777], [7.742, 8.229, 15.819], [0.871, 4.758, 15.824], [4.302, 6.493, 15.855], [3.461, 3.905, 15.922], [5.151, 0.438, 15.918], [6.909, 5.616, 15.949], [1.702, 7.366, 15.951], [8.624, 2.173, 15.956], [1.718, 3.042, 18.01], [6.892, 1.305, 18.013], [3.44, 8.212, 18.016], [8.626, 6.493, 18.02], [5.17, 4.767, 18.01], [7.764, 3.897, 18.014], [4.305, 2.173, 18.01], [0.849, 0.453, 18.017], [6.033, 7.35, 18.016], [2.576, 5.632, 18.019], [1.714, 7.357, 20.175], [6.905, 5.626, 20.163], [3.443, 3.893, 20.162], [8.624, 2.18, 20.156], [5.161, 0.449, 20.164], [0.854, 4.766, 20.166], [6.036, 3.039, 20.162], [2.569, 1.309, 20.168], [7.759, 8.222, 20.166], [4.31, 6.486, 20.172], [2.573, 5.63, 22.322], [7.762, 3.9, 22.319], [4.312, 2.166, 22.32], [0.846, 0.442, 22.322], [6.038, 7.356, 22.317], [8.621, 6.488, 22.32], [5.166, 4.76, 22.317], [1.72, 3.038, 22.315], [6.903, 1.31, 22.314], [3.441, 8.219, 22.328]]}}], "notes_on_the_results": {"notes": ["in cell 1 the two interfaces together are rich in the semiconductor's anions, as the search could choose among a face's endings and add atoms; a real contact with fewer to draw on could have another barrier", "at electron barriers under 0.11 eV the Fermi level is inside r²SCAN's own conduction band, whose electrons may hold the barrier up", "the search could add or remove atoms at the chemical potentials given, as if from a reservoir, and the interface energy includes what that gained; had the two crystals been their only source, with pure elements left over, the same cells would give 1.88 J/m², or less if those elements reacted in turn"]}, "run_times": ["structure search with the learned potential PET-MAD (132 atoms): 930 s on 16 vCPUs (AMD EPYC).", "r²SCAN relaxation in our DFT code (132 atoms): 187 s on 16 vCPUs (AMD EPYC).", "r²SCAN single point in our DFT code (132 atoms): 228 s on 60 vCPUs (AMD EPYC)."]}